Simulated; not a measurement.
{"formula": "HgRuF6", "space_group": "P-1", "property": "orbital make-up of the electronic states", "method": {"name": "r²SCAN, with Löwdin's projections of the states", "program": "our DFT code", "known_error": "In our tests on 61 crystals, our DFT code and VASP agreed within 0.05 eV on a centre and 1 point on a share nine times in ten, but another choice of orbitals often changes a share by 10 to 60% of itself, and typically moves a centre by 0.1 eV, or by 0.3 for an early metal's d and 0.7 for a metal's p."}, "notes": ["Our DFT code projects the states on free atoms' orbitals, made orthogonal by Löwdin's method, and our own script averages over energy, so counts and shares are approximate.", "A shell's centre is the mean energy of the middle 80% of its filled states, over all its element's atoms, and its marks are the means around their 10% and 90% points. Its count includes its share of the bonds, so a formally empty shell has one too.", "What a shell has below the lowest energy that is counted, as in the 2s bands of N, O and F, is left out, so its count can be short.", "Energies are from the valence-band top, and states are counted down to −12 eV, or −17 for Hg 5d. A shell may have gaps between its marks, so its centre is a mean and needn't be a level. Weight in a distant band can pull a mark far out, and the centre too.", "The shares of the highest filled and the lowest empty state are means over any states that are degenerate with them. Those within 0.3 eV can differ, since a flatter band nearby can outweigh that state.", "The rest of the states lies in shells that aren't named, such as most elements' outer s, or in no orbital, as between the atoms. Most metals' empty p shells aren't projected on, so their neighbours' counts and shares take in part of that weight.", "These states are calculated without spin–orbit coupling, which would split Hg 5d.", "The remaining notes are on the crystal's structure and ground state.", "The magnetic orders were compared without spin–orbit coupling, which is strong on Ru, and can change which is lowest.", "r²SCAN can choose the wrong magnetic order, or give one to a crystal that really has none."], "caution": "The crystal's structure or ground state is in some doubt; see the notes after the results.", "values": {"filled_shells": {"Hg 5d": {"electrons_per_atom": 9.9, "centre_eV": -5.8, "lower_mark_eV": -7.4, "upper_mark_eV": -3.5}, "Ru 4d": {"electrons_per_atom": 5.5, "centre_eV": -4.09, "lower_mark_eV": -7.7, "upper_mark_eV": -0.4}, "F 2p": {"electrons_per_atom": 5.6, "centre_eV": -4.97, "lower_mark_eV": -7.2, "upper_mark_eV": -3.2}}, "shares_within_0.3_eV_of_the_valence_band_top_percent": {"Ru 4d": 70, "F 2p": 25, "Hg 5d": 1, "the rest": 5}, "shares_within_0.3_eV_of_the_conduction_band_bottom_percent": {"Ru 4d": 71, "F 2p": 20, "the rest": 8}, "shares_of_the_highest_filled_state_percent": {"Ru 4d": 67, "F 2p": 28, "Hg 5d": 2, "the rest": 3}, "shares_of_the_lowest_empty_state_percent": {"Ru 4d": 65, "F 2p": 18, "Hg 5d": 1, "the rest": 16}, "other_spins_edge_below_the_valence_band_top_eV": 0.7, "other_spins_edge_above_the_conduction_band_bottom_eV": 0.97, "top_and_bottom_have_opposite_spins": false}, "structure": {"cell": {"a": 4.955, "b": 5.223, "c": 5.744, "alpha": 93.22, "beta": 113.94, "gamma": 117.66}, "sites": [["Hg", "1a", 0, 0, 0], ["Ru", "1g", 0, 0.5, 0.5], ["F", "2i", 0.1622, 0.2926, 0.7193], ["F", "2i", 0.1809, 0.438, 0.2732], ["F", "2i", 0.4351, 0.8791, 0.7369]], "relaxed_in": "r²SCAN", "starting_structure": "a calculated one, made by putting other elements into a structure from the Materials Project or the Crystallography Open Database and relaxing it with the learned potential PET-OMat"}, "ground_state": {"method": "r²SCAN", "program": "our DFT code", "energy_above_hull_meV_per_atom": 0, "magnetic_order": "ferromagnetic", "kind_of_order_is_decided_in_this_method": false}, "notes_on_the_results": {"notes": ["The remaining notes are on the crystal's structure and ground state.", "The crystal's relaxation began in space group R-3 with 8 atoms in the primitive cell, and didn't keep that symmetry.", "The magnetic order is undecided, since the lowest states are too close to rank with confidence.", "Without a U, the gap in r²SCAN of a compound with moments on an open d shell can be several times too narrow."]}, "run_times": {"this_property": ["Our DFT code, r²SCAN single point with density of states (8 atoms, 336 k-points, 2,145-point k-mesh for the density of states, spin-polarised): 52 s on 16 vCPUs (AMD EPYC)."]}}